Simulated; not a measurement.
{"formula": "SnO2", "space_group": "P4_2/mnm", "property": "point defect", "of": {"defect": "Li on Sn's site"}, "method": {"name": "DD-RSH-CAM supercell at one k-point, with the atoms relaxed from where r²SCAN left them after a search in PBEsol, and corrected for its size, with r²SCAN's changes of energy in a larger supercell of 144 atoms", "program": "VASP 6.6.1, with our DFT code for the band gap and the permittivities, and pydefect 0.10.1 for the correction", "known_error": "This sort of defect wasn't checked systematically, but donors' levels deeper than 0.1 eV were 0.4 eV from measured ones on average, and anion vacancies' 0.2 eV; those tests had no larger supercell and no relaxation in the hybrid. This method failed a later check on impurities of many sorts, though it would have passed without the cases in Ge. It missed 6 of 24 measured levels, and we allowed at most a fifth. With each missed one put at a band edge, it was off by 19% of the gap on average, and a guess of mid-gap by 28%. That leaves out 82 more, which it hadn't settled or hadn't been run for. Of the 17 in hosts other than Ge it missed 3, and was off by 14%, against that guess's 25%."}, "notes": ["Charges from −1 to −3 were calculated, in a supercell of 72 atoms whose images lie 9.5 Å apart. There, at one mean-value k-point, away from Γ, VASP relaxed eleven defect structures with PBEsol, and then, with r²SCAN, the best at each charge that the defect held. A relaxation stops, often at its first step in the second functional, once it is predicted to gain under 4 meV more in the first or 8 meV in the second, and that gain is counted. One that runs out of steps may have up to 50 meV left. The size correction (after Kumagai and Oba) uses a static permittivity of 9.6 to 11.9 by axis.", "Each charge's spin was chosen at a k-point that splits degenerate levels, and in PBEsol unless another came close there, so a higher one may be the true one. Only the nearest neighbours are listed, so longer bonds may be left out.", "In our tests on nine oxides of Zn, Cd or main-group metals, DD-RSH-CAM's gap was always wider than the measured one, by 0.7 eV on average. So this gap may be too wide, and levels may lie nearer one edge or both than is given.", "The remaining notes are on the crystal's structure and ground state.", "The gap of an oxide of Zn, Cd, In or tetravalent Sn in r²SCAN is often half the real one."], "caution": "Some of these results are doubtful; see the notes after them.", "values": {"host_band_gap_eV": 4.15, "stable_charges": [0, -1, -2, -3], "further_charges_may_be_stable": true, "transition_levels": [{"charges": "0/-1", "above_valence_band_eV": null, "below_conduction_band_eV": null}, {"charges": "-1/-2", "above_valence_band_eV": 2.93, "below_conduction_band_eV": 1.21}, {"charges": "-2/-3", "above_valence_band_eV": 3.19, "below_conduction_band_eV": 0.96}], "capture_of_a_carrier": {"charge_before": -2, "captures": "hole", "zero_phonon_line_eV": 2.93, "relaxation_energy_eV": 1.33, "mean_phonon_energy_meV": 54, "huang_rhys_factor": 24.4, "classical_barrier_to_nonradiative_capture_eV": 0.49, "emission_peak_if_radiative_eV": 1.61, "emission_width_at_300_K_eV": 0.71}}, "structure": {"cell": {"a": 4.76, "c": 3.201}, "sites": [["Sn", "2a", 0, 0, 0], ["O", "4f", 0.3059, 0.3059, 0]], "relaxed_in": "r²SCAN", "starting_structure": "a measured one from the Crystallography Open Database"}, "ground_state": {"method": "r²SCAN", "program": "our DFT code", "energy_above_hull_meV_per_atom": 0, "magnetic_order": "none"}, "notes_on_the_results": {"notes": ["VASP then relaxed the perfect cell and four of the defect's structures in DD-RSH-CAM, on the same lattice. The perfect cell's atoms moved by up to 0.01 Å, which gained 0.01 eV, and the defect's structures were given the same moves beforehand. The valence-band top is the perfect cell's highest level, moved by r²SCAN's step from its k-point to the true top. The gap of 4.15 eV is DD-RSH-CAM's by our DFT code on r²SCAN's structure, plus the 0.01 eV by which relaxing widened it at the cell's k-point. These values leave out spin–orbit coupling, which hardly changes the ground state's gap. DD-RSH-CAM's share of exact exchange falls from 100% at short range to 24% at long range, which is the inverse of the crystal's electronic permittivity, and is half way between at 0.3 Å.", "With r²SCAN, VASP also relaxed the states that are stable or nearly so in a larger supercell, of 144 atoms whose images lie 13.5 Å apart, and corrected them likewise. That changed their energies by −0.02 eV at −1, +0.10 eV at −2 and +0.15 eV at −3. DD-RSH-CAM wasn't run in that cell, and its energies at those charges are given the same changes.", "As the Fermi level rises through the gap, the defect's charge goes from 0 to −1, then −2, then −3. (0/−1) isn't settled: at a charge of 0, a further hole may well be held like the one before it, but this method can't show by how much. (−1/−2) lies 2.93 eV above the valence-band top and 1.21 eV below the conduction-band bottom. (−2/−3) lies 3.19 eV above the valence-band top and 0.96 eV below the conduction-band bottom. It isn't known whether the defect can turn positive.", "Counting from the valence-band top, the study from r²SCAN's energies, in HSE06's gap of 2.8 eV, has (0/−1) not settled; (−1/−2) unsettled at 1.51 eV; (−2/−3) at 2.12 eV. That puts (−2/−3) 0.72 eV below HSE06's conduction-band bottom. That study's energy at a charge of −2 isn't plain r²SCAN's, whose self-interaction tends to spread a carrier. The trapped hole's energy is taken from its orbital, as calculated in the same structure without that carrier.", "At a charge of −3, it has 6 O at 2.13 to 2.20 Å, where Sn had 6 O at 2.06 Å. At a charge of −2, with one unpaired electron and 90% of the atoms' spin on one O, it has 6 O at 2.03 to 2.30 Å, where Sn had 6 O at 2.06 Å. At a charge of −1, with two unpaired electrons and 89% of the atoms' spin on two O, it has 6 O at 2.11 to 2.15 Å, where Sn had 6 O at 2.06 Å.", "The defect's own relaxation in DD-RSH-CAM gained 1.01 eV at −1, 0.11 eV at −2 and 0.10 eV at −3. With self-interaction taken out, the study in r²SCAN traps a hole 2.12 eV from the valence-band top, at a charge of −2. Methods can differ by half an eV or more on such a carrier, even on one structure.", "At a charge of −2 the defect can capture a hole from the valence-band top, which frees 2.93 eV. The atoms then move, by 5.2 amu^½ Å in mass-weighted distance, and give 1.33 eV to phonons, so the emission peaks at 1.61 eV. Of that relaxation, 0.26 eV is the correction for the cell's size, mostly for the ions' polarisation beyond it. The motion and its forces are only those within the cell. By the forces that set off that motion, the phonons' mean energy is 54 meV, and so the Huang–Rhys factor is 24. That makes the band 0.63 eV wide at half its height in the cold, and 0.71 eV at 300 K. The two states' parabolas cross 0.49 eV up, which is the classical barrier to capture without light. Any error in DD-RSH-CAM's gap passes into these energies. Stiff modes rule the phonons' mean energy, so the Huang–Rhys factor is a lower bound. This hybrid's light wasn't checked against measurement.", "The functionals r²SCAN, HSE06 and DD-RSH-CAM agree that this defect can turn negative (an acceptor level), and that it is stable at a charge of 0, −1, −2 and −3. A level counts here however deep it is, and needn't dope the crystal. Further charges may be stable in each. Of the levels that can be compared, (−2/−3) differs most: r²SCAN, HSE06 and DD-RSH-CAM put it 75%, 63% and 77% of the way up their gaps, and differ by 14% of the gap. Levels that aren't settled in r²SCAN, HSE06 or DD-RSH-CAM are left out of this comparison, and the functionals may differ more on those. These results aren't independent: each hybrid starts from r²SCAN's structures and spins and tries no other charge, and r²SCAN takes HSE06's band edges.", "Across a series of dopants on Sn's site in this crystal, r²SCAN, HSE06 and DD-RSH-CAM only partly agree on the trend of the levels that all three give as values. Among 12 dopants, 15 pairs of those levels have the same charges and lie at least 5% of the gap apart in some functional, and all three put 10 of these pairs in the same order. That leaves out any level that one of them doesn't settle, on which they may agree less. On whether a dopant can turn positive, negative, both or neither anywhere in the gap, they agree for 8 of the 12 whose stable charges all three give."]}, "run_times": {"this_property": ["Our DFT code, r²SCAN DFPT permittivity and Born charges with their ground state (6 atoms, 192 k-points, further k-points of its own for the field's response): 23 s on 4 vCPUs (Intel Xeon 6975P-C).", "Our DFT code, RPA@r²SCAN dielectric matrix at one q-point with its ground state (6 atoms, 8 k-points, 651 empty bands, 150 eV screening cutoff): 4 s on 4 vCPUs (AMD EPYC).", "Our DFT code, DD-RSH-CAM single point (6 atoms, 175 k-points): 8 s on 16 vCPUs (AMD EPYC).", "Our DFT code, r²SCAN single point (6 atoms, 175 k-points): 2 s on 4 vCPUs (AMD EPYC).", "Our DFT code, HSE06 single point (6 atoms, 175 k-points): 9 s on 16 vCPUs (AMD EPYC).", "Our DFT code, r²SCAN single point with band energies (6 atoms, 250 k-points, bands at 4 k-points): 5 s on 4 vCPUs (AMD EPYC).", "Our DFT code, r²SCAN DFPT Γ-point phonons, permittivity and Born charges with their ground state (6 atoms, 192 k-points, further k-points of its own for the field's response): 4 s on one H100 GPU.", "pydefect, finite-size charge corrections, 33 runs: 2 to 5 s each on 4 vCPUs, summing to 91 s.", "Its runs, timed or not, include those on the perfect crystal, and the semilocal search for the defect's structures."]}}